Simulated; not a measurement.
{"formula": "LiCdSBr", "space_group": "P3m1", "property": "band gap", "method": {"name": "HSE06, without phonons or spin–orbit coupling, but for the values that name the coupling", "program": "dft", "known_error": "In our tests on 150 semiconductors to which it gave 1 to 4 eV, HSE06 missed the measured gap by 0.3 eV on average, and was up to about 1 eV too narrow in ionic ones."}, "structure": {"cell": {"a": 4.164, "c": 6.669}, "sites": [["Li", "1a", 0, 0, 0], ["Cd", "1b", "1/3", "2/3", 0.4567], ["S", "1a", 0, 0, 0.3583], ["Br", "1b", "1/3", "2/3", 0.8738]], "relaxed_in": "r²SCAN+rVV10", "starting_structure": "a calculated one from the Alexandria database"}, "values": {"band_gap_eV": 2.96, "gap_type": "direct", "valence_top_at": "Γ", "conduction_bottom_at": "Γ", "least_direct_gap_eV": 2.96, "band_gap_with_spin_orbit_eV": 2.94}, "ground_state": {"method": "r²SCAN+rVV10", "program": "dft", "energy_above_hull_meV_per_atom": 54, "band_gap_eV": 2.34, "magnetic_order": "none"}, "notes_on_the_results": {"notes": ["The gap with spin–orbit coupling is HSE06's, less the 0.02 eV that the coupling takes from the gap in r²SCAN on this structure."]}, "run_times": {"this_property": ["HSE06 single point (4 atoms, 144 k-points): 10 s on 16 vCPUs (Intel Xeon).", "r²SCAN single point, 2 runs (4 atoms): 7 s (144 k-points) and 8 s (450 k-points) on 4 vCPUs (Intel Xeon).", "r²SCAN single point with band energies, 2 runs (4 atoms, 144 k-points): 6 s (bands at 4 k-points) and 10 s (bands at 82 k-points) on 4 vCPUs (Intel Xeon).", "r²SCAN+SOC single point with band energies (4 atoms, 144 k-points, with a search for the band edges over many further k-points): 4 s on 16 vCPUs (Intel Xeon).", "Together these used 5.8 vCPU-minutes.", "Of these, the runs added for a study of the band edges with spin–orbit coupling (methods run: r²SCAN, r²SCAN+SOC) used 3.1 vCPU-minutes.", "A calculation may also rest on runs that weren't added for it."]}}